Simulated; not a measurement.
{"formula": "ScPtSi2", "space_group": "Cmcm", "property": "orbital make-up of the electronic states", "method": {"name": "r²SCAN, with Löwdin's projections of the states", "program": "our DFT code", "known_error": "In our tests on 61 crystals, our DFT code and VASP agreed within 0.05 eV on a centre and 1 point on a share nine times in ten, but another choice of orbitals often changes a share by 10 to 60% of itself, and typically moves a centre by 0.1 eV, or by 0.3 for an early metal's d and 0.7 for a metal's p."}, "notes": ["Our DFT code projects the states on free atoms' orbitals, made orthogonal by Löwdin's method, and our own script averages over energy, so counts and shares are approximate.", "A shell's centre is the mean energy of the middle 80% of its filled states, over all its element's atoms, and its marks are the means around their 10% and 90% points. Its count includes its share of the bonds, so a formally empty shell has one too.", "Energies are from the Fermi level, and states are counted down to −12 eV, or −17 for Sc 3d and Si 3p. A shell may have gaps between its marks, so its centre is a mean and needn't be a level. Weight in a distant band can pull a mark far out, and the centre too.", "Densities of states are of both spins, and are converged to about 5%, except beside narrow peaks and in dips. Those at the Fermi level are averaged over about 0.1 eV, so beside a steep edge they take in its tail.", "The rest of the states lies in shells that aren't named, such as most elements' outer s, or in no orbital, as between the atoms. Most metals' empty p shells aren't projected on, so their neighbours' counts and shares take in part of that weight.", "The d shell of Sc is wide enough to take in part of the neighbours' states, so its weight in the filled states and at the Fermi level can be too high.", "These states are calculated without spin–orbit coupling, which would split Pt 5d."], "structure": {"cell": {"a": 3.827, "b": 17.853, "c": 3.883}, "sites": [["Sc", "4c", 0, 0.0887, 0.25], ["Pt", "4c", 0, 0.3324, 0.25], ["Si", "4c", 0, 0.4635, 0.25], ["Si", "4c", 0, 0.7494, 0.25]], "relaxed_in": "r²SCAN", "starting_structure": "a calculated one from the Alexandria database"}, "values": {"filled_shells": {"Sc 3d": {"electrons_per_atom": 1.9, "centre_eV": -2.17, "lower_mark_eV": -6.8, "upper_mark_eV": -0.3}, "Pt 5d": {"electrons_per_atom": 9.0, "centre_eV": -4.85, "lower_mark_eV": -7.0, "upper_mark_eV": -2.6}, "Si 3p": {"electrons_per_atom": 3.0, "centre_eV": -4.41, "lower_mark_eV": -8.8, "upper_mark_eV": -1.0}}, "states_at_the_fermi_level_per_eV_per_atom": 0.35, "mean_states_per_eV_per_atom_in_ranges_from_the_fermi_level": {"−1.5 to 0 eV": 0.44, "−0.3 to 0 eV": 0.38, "0 to 0.3 eV": 0.32, "0 to 1.5 eV": 0.33}, "shares_at_the_fermi_level_percent": {"Sc 3d": 50, "Si 3p": 24, "Pt 5d": 11, "the rest": 15}, "states_at_the_fermi_level_per_eV_per_atom_of_its_element": {"Sc 3d": 0.71, "Pt 5d": 0.16, "Si 3p": 0.16}}, "ground_state": {"method": "r²SCAN", "program": "our DFT code", "energy_above_hull_meV_per_atom": 50, "magnetic_order": "none"}, "notes_on_the_results": {"notes": ["Within 1.5 eV of the Fermi level the density of states, per eV and atom and averaged over about 0.1 eV, is highest (0.60) at the upper end of that range. Within 1.5 eV of the Fermi level it is lowest (0.18) at +0.85 eV."]}, "run_times": {"this_property": ["Our DFT code, r²SCAN single point with density of states (8 atoms, 900 k-points, 5,508-point k-mesh for the density of states): 30 s on 16 vCPUs (AMD EPYC)."]}}